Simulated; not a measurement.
{"formula": "Ba2CaAlSi2", "space_group": "Ibam", "property": "plasma frequency and Fermi velocity", "method": {"name": "r²SCAN", "program": "The DFT code and BoltzTraP2 26.3.1", "known_error": "In our tests on 28 metals, its plasma frequencies missed the measured ones by 13% in the median and were mostly too high, most of all in the magnets Fe and FeSn, at 1.7 and 2.6 times the measured."}, "notes": ["BoltzTraP2 interpolated the bands from 724 irreducible k-points. The sums over the Fermi surface are at 300 K, without spin–orbit coupling. The plasma frequency is Drude's, unscreened. All electrons are taken to have one mean free path λ, which isn't calculated. Correlations that make electrons heavier are left out.", "These are the figures of the magnetic order that is given, and can change much with that order."], "caution": "The crystal's structure or ground state is in some doubt; see the notes after the results.", "structure": {"cell": {"a": 7.041, "b": 14.939, "c": 6.822}, "sites": [["Ba", "8j", 0.2173, 0.3229, 0], ["Ca", "4a", 0, 0, 0.25], ["Al", "4b", 0.5, 0, 0.25], ["Si", "8j", 0.2115, 0.59, 0]], "relaxed_in": "r²SCAN", "starting_structure": "a calculated one from the Alexandria database"}, "values": {"plasma_frequency_eV": 1.79, "rms_fermi_velocity_1e5_m_per_s": 2.84, "resistivity_times_mean_free_path_1e-16_ohm_m2": 46.9, "lowest_plasma_frequency_eV": 1.45, "highest_plasma_frequency_eV": 2.03, "resistivity_times_mean_free_path_along_best_axis_1e-16_ohm_m2": 38.3, "resistivity_times_mean_free_path_along_worst_axis_1e-16_ohm_m2": 65.5, "spin_polarisation_of_current_percent": 35}, "ground_state": {"method": "r²SCAN", "program": "dft", "energy_above_hull_meV_per_atom": 72, "magnetic_order": "ferromagnetic", "kind_of_order_is_decided_in_this_method": false}, "notes_on_the_results": {"notes": ["The plasma frequency is 2.03 eV along c, 1.86 along a and 1.45 along b, with a root mean square of 1.79.", "The resistivity times λ is 38.3 × 10⁻¹⁶ Ω m² along c, 44.2 along a and 65.5 along b, with a harmonic mean of 46.9.", "The mean plasma frequency is 1.48 eV for the majority spin and 1.02 eV for the minority spin, which add in squares. In these sums the two spins have 0.37 and 0.08 states per eV and atom, with root-mean-square velocities of 2.58 and 3.78 × 10⁵ m/s. With one relaxation time, the current's spin polarisation is 35%, in favour of the majority spin.", "The remaining notes are on the crystal's structure and ground state.", "The magnetic order is undecided, since a rougher run with opposed spins, which are slight within the atomic spheres, ended near or below parallel spins and wasn't followed up. DFT often gives a metal weak moments that the real one lacks, so this one's may not be real."]}, "run_times": {"this_property": ["r²SCAN single point with band energies, 7 runs (12 atoms, 256 k-points, spin-polarised): from 13 s (bands at 40 k-points) to 60 s (bands at 320 k-points) on 16 vCPUs (AMD EPYC), summing to 4.8 min.", "BoltzTraP2, band interpolation and Boltzmann transport, 4 runs (12 atoms, 7 bands): from 3 s (40 irreducible k-points) to 4 s (724 irreducible k-points) on 4 vCPUs (AMD EPYC), summing to 14 s.", "Together these used 77 vCPU-minutes."]}}